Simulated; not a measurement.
{"formula": "V3GaC2", "space_group": "P6_3/mmc", "property": "plasma frequency and Fermi velocity", "method": {"name": "r²SCAN", "program": "The DFT code and BoltzTraP2 26.3.1", "known_error": "In our tests on 28 metals, its plasma frequencies missed the measured ones by 13% in the median and were mostly too high, most of all in the magnets Fe and FeSn, at 1.7 and 2.6 times the measured."}, "notes": ["BoltzTraP2 interpolated the bands from 384 irreducible k-points. The sums over the Fermi surface are at 300 K, without spin–orbit coupling. The plasma frequency is Drude's, unscreened. All electrons are taken to have one mean free path λ, which isn't calculated. Correlations that make electrons heavier are left out."], "structure": {"cell": {"a": 2.919, "c": 17.603}, "sites": [["V", "2a", 0, 0, 0], ["V", "4f", "1/3", "2/3", 0.1303], ["Ga", "2b", 0, 0, 0.25], ["C", "4f", "1/3", "2/3", 0.57]], "relaxed_in": "r²SCAN", "starting_structure": "a calculated one, made by putting other elements into a structure from the Materials Project or the Crystallography Open Database and relaxing it with the learned potential PET-OMat"}, "values": {"plasma_frequency_eV": 3.56, "rms_fermi_velocity_1e5_m_per_s": 2.97, "resistivity_times_mean_free_path_1e-16_ohm_m2": 13.5, "lowest_plasma_frequency_eV": 1.97, "highest_plasma_frequency_eV": 4.13, "resistivity_times_mean_free_path_along_best_axis_1e-16_ohm_m2": 10.4, "resistivity_times_mean_free_path_along_worst_axis_1e-16_ohm_m2": 33.5}, "ground_state": {"method": "r²SCAN", "program": "dft", "energy_above_hull_meV_per_atom": 0, "magnetic_order": "none"}, "notes_on_the_results": {"notes": ["The plasma frequency is 4.13 eV in the ab plane and 1.97 along c, with a root mean square of 3.56.", "The resistivity times λ is 10.4 × 10⁻¹⁶ Ω m² in the ab plane and 33.5 along c, with a harmonic mean of 13.5."]}, "run_times": {"this_property": ["r²SCAN single point with band energies (12 atoms, 588 k-points, bands at 60 k-points): 14 s on 4 vCPUs (AMD EPYC).", "r²SCAN single point with band energies, 4 runs (12 atoms, 588 k-points): from 6 s (bands at 156 k-points) to 16 s (bands at 320 k-points) on 16 vCPUs, summing to 39 s.", "BoltzTraP2, band interpolation and Boltzmann transport, 3 runs (12 atoms, 8 bands): from 4 s (60 irreducible k-points) to 5 s (384 irreducible k-points) on 4 vCPUs (AMD EPYC), summing to 13 s.", "Together these used 12 vCPU-minutes."]}}